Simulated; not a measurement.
{"subject": "A step of wet etching: the Si–H bond of SiH–H on an edge of a ten-atom cage cut from silicon and capped with H, as on a (100) face, attacked in water by HF₂⁻ with NH₄⁺, with 3 further water molecules", "context": "The cluster is a free molecule that stands for one site of silicon, with no lattice to hold it. The etchant is met in buffered HF. Clusters and etchants are crossed systematically, so this needn't be a workable etch, and one step's rate isn't a film's etch rate.", "cluster_smiles": "[SiH2]1[SiH]2[SiH2][SiH]3[SiH2][SiH]1[SiH2][SiH]([SiH2]2)[SiH:1]3[H:2]", "etchant_smiles": "[F-:3].F.[NH4+]", "numbered_atoms": "1 is the centre, 2 leaves it, and 3 or an atom like it attacks. Protons on N, O, S and halogens are free to move, so the names are of the starting forms.", "total_charge": 0, "method": {"search": "A learned potential (OrbMol-v2), with a correction for the solvent that we fitted to DFT, searched at random for the complexes, intermediates and saddles, with protons passing directly or by way of the other molecules. It kept only paths on which the named etchant breaks the named bond, though a water may bind the centre too, and which leave the cluster's other bonds whole. So an attack by another of the molecules, on another bond or on a capping group may be faster. Most of that search ran on a quicker network that we taught to copy the potential, which then refined the lowest. All structures are closed shells, so no path by way of radicals, or of the solid's own electrons and holes, was searched.", "structures_and_vibrations": "B3LYP-D4 in PySCF, in a C-PCM continuum of water with SMD's radii (but at least 2 Å for metals), then converged the lowest candidates, followed each saddle downhill to both its ends by relaxations in short steps, and gave the vibrations, by differences of its forces. Its basis is def2-SVP on H to F, and def2-TZVP on heavier atoms without the main groups' f functions, with diffuse functions on N, chalcogens and halogens. Every structure, vibration and energy here is from DFT or beyond. ", "energies": "Final energies are single points by PySCF, in the def2-TZVPD basis with density fitting, in SMD's continuum of water at 25 °C, with SMD18's radii for Br and I and at least 2 Å for each metal. Elements past Kr have def2's scalar-relativistic core potentials, and there is no other relativity, no spin–orbit coupling and no counterpoise correction. The second continuum is C-PCM, with 1.2 times the van der Waals radii (1.32 Å for H, and at least 2.4 Å for metals) and no surface tensions. The values in a vacuum are on the same structures. There most ions with two or more negative charges don't bind their last electrons, which only the basis holds in. CCSD(T) is a composite estimate of its basis limit in a vacuum, with ωB97M-V's solvation energy added: Hartree–Fock in quadruple zeta, MP2's correlation extrapolated from triple and quadruple zeta (both by PySCF), and Psi4's DLPNO-CCSD(T) less its local MP2 in triple zeta, with its normal cut-offs, but for a tight one on pairs and looser ones on triples. The bases are jun-cc-pV(n+d)Z for H, B to F and Al to Cl, cc-pwCVnZ for the d block, and aug-cc-pwCVnZ less its highest diffuse shell for the heavier p block, with core potentials from Cu on. The d block's outer cores and the heavier p block's d shells are correlated, and other cores are frozen. On 14 small reactions of ours, the local approximation was 0.014 eV (0.6% of their mean size) from canonical CCSD(T) on average, and at most 0.04 eV (3%), and bound every complex a little too weakly.", "charges_and_bond_orders": "Charges, Wiberg's bond orders (both in intrinsic atomic orbitals) and frontier levels are ωB97M-V's in SMD. Atoms are numbered by their lines in that point's own structure, and angles are in degrees.", "free_energies": "A free energy adds to each method's energy the zero-point and thermal terms of a rigid rotor and harmonic oscillator, with Grimme's free-rotor entropy for soft modes, at 1 mol/L. Each state is the lowest arrangement that was found for it, with no symmetry number or entropy of conformers, so values are for one bond. Changes of conformer and of hydrogen bonds, the moves of protons away from an intermediate's centre or within the reactants' and products' complexes, and a metal's uptake of water are all taken to be fast.", "barriers_and_rates": "The barrier is the largest rise in free energy along the path, from the separate reactants, their complex, or any intermediate that is reached before that rise's top. B3LYP-D4, with estimated thermal terms, judges which minima off the path are so reached. But where such a minimum seemed deep enough to raise the barrier, and its way in lay within about 30 kJ/mol of that top, ωB97M-V at 25 °C settles it for all methods. Every method's barrier is along the path that is lowest by ωB97M-V, which needn't be its own lowest. Rates are Eyring's, with no tunnelling or recrossing. The continuum is that of pure water at 25 °C at every temperature, which is a rough stand-in for a hot or concentrated bath, and its own entropy is counted in the energy. Bringing molecules together costs a gas's entropy here, so a barrier from the separate reactants probably grows too fast with temperature, by roughly 15 kJ/mol in 100 K, and these rates give no reliable activation energy."}, "known_errors": "These calculations missed their check against measurements, in every method. On 31 measured rates of molecules in water, ωB97M-V's barriers are 13 kJ/mol (17%) off on average, which is over a hundredfold in rate. It orders 49 of 53 clearly different pairs of molecules' rates rightly, but its differences are about as far off as the measured ones are large. Against 19 etch rates of Si, Ge and their compounds, each taken as one site's barrier, it's 27 kJ/mol (30%) off, and orders only 16 of 21 clear pairs rightly, so it doesn't predict selectivities. Its 22 activation energies are 30 kJ/mol (51%) too low on average. No molecule tested an oxidation, fluoride's attack on Si, or any bond of Si or Ge but Si–O, and nothing tested HfO₂, ZrO₂, a low-k film or any III–V compound but AlN. For Si–Si and Si–H bonds, ωB97M-V's barriers are 4 kJ/mol (5%) off on average against five etch rates of silicon, in baths with no oxidant. In our own tests, three new searches in place of the one, with an earlier and less thorough way of following them up, moved 102 barriers by 4 kJ/mol (6%) on average, 13 of them by over 10, and by at most 26. Converging and vibrating the structures again in a triple-zeta basis on every atom moved 21 smaller cases' barriers by 1.2 kJ/mol (1.4%) on average, and by at most 4. The forces leave out the grid's response. Adding it, on a finer grid, moved 34 structures' free energies by 0.3 kJ/mol on average (0.4% of a typical barrier), and by at most 3.", "separate_reactants": {"about": "The zero of every level is the cluster alone at 1 mol/L, and the etchant together with its waters at 1 mol/L, each in the continuum. That leaves out the coming together of HF₂⁻ and NH₄⁺ from a dilute bath, whose free energy is +11 kJ/mol by ωB97M-V at 1 mol/L, from three waters round each.", "cluster": {"centre": "Si10", "centre's_charge": 0.24, "centre's_neighbours": [{"atoms": "Si10–H25", "group": "H, which leaves", "length_ang": 1.49, "bond_order": 0.96, "charge": -0.1}, {"atoms": "Si10–Si4", "group": "SiH(Si)(Si)", "length_ang": 2.348, "bond_order": 0.99, "charge": 0.03, "angle_from_the_leaving_atom": 110}, {"atoms": "Si10–Si8", "group": "SiH(Si)(Si)", "length_ang": 2.347, "bond_order": 0.99, "charge": 0.03, "angle_from_the_leaving_atom": 110}, {"atoms": "Si10–H26", "group": "H", "length_ang": 1.49, "bond_order": 0.96, "charge": -0.1, "angle_from_the_leaving_atom": 108}], "highest_filled_eV": -9.508, "lowest_empty_eV": 0.382}, "etchant_with_its_waters": {"molecules": "HF₂⁻ + NH₄⁺ + 3 H₂O", "highest_filled_eV": -11.541}}, "mechanism": "associative: the centre takes a new group, and the bond breaks afterwards", "lowest_path_found": [{"point": "the reactants' complex", "molecules": "Si₁₀H₁₆ + HF₂⁻ + NH₄⁺ + 3 H₂O", "free_energy_at_25_C_kJ_per_mol": {"ωB97M-V in C-PCM": 46.0}, "energy_without_thermal_terms_by_ωB97M-V_kJ_per_mol": -22.7, "centre": "Si10", "centre's_charge": 0.24, "centre's_neighbours": [{"atoms": "Si10–H11", "group": "H, which leaves", "length_ang": 1.488, "bond_order": 0.96, "charge": -0.11}, {"atoms": "Si10–Si4", "group": "SiH(Si)(Si)", "length_ang": 2.347, "bond_order": 0.99, "charge": 0.03, "angle_from_the_leaving_atom": 110}, {"atoms": "Si10–Si8", "group": "SiH(Si)(Si)", "length_ang": 2.347, "bond_order": 0.99, "charge": 0.03, "angle_from_the_leaving_atom": 110}, {"atoms": "Si10–H32", "group": "H", "length_ang": 1.49, "bond_order": 0.96, "charge": -0.1, "angle_from_the_leaving_atom": 108}]}, {"point": "saddle 1", "what": "Between the two ends of its descents, Si10–F12 forms, H33 moves from O15 to F13 and H38 moves from F12 to O15.", "unstable_mode_per_cm": "167i", "that_mode_mostly_changes": ["Si10–F12", "F13–H33", "F12–H38", "O15–H33"], "free_energy_at_25_C_kJ_per_mol": {"ωB97M-V": 76.7, "PBE0-D3(BJ)": 75.9, "r²SCAN-D4": 74.0, "ωB97M-V in C-PCM": 84.6}, "energy_without_thermal_terms_by_ωB97M-V_kJ_per_mol": 19.1, "centre": "Si10", "centre's_charge": 0.43, "centre's_neighbours": [{"atoms": "Si10–H11", "group": "H, which leaves", "length_ang": 1.485, "bond_order": 0.94, "charge": -0.13}, {"atoms": "Si10–Si4", "group": "SiH(Si)(Si)", "length_ang": 2.418, "bond_order": 0.87, "charge": -0.05, "angle_from_the_leaving_atom": 99}, {"atoms": "Si10–Si8", "group": "SiH(Si)(Si)", "length_ang": 2.35, "bond_order": 0.97, "charge": 0.03, "angle_from_the_leaving_atom": 118}, {"atoms": "Si10–F12", "group": "F", "length_ang": 2.166, "bond_order": 0.17, "charge": -0.7, "hydrogen_bonds_accepted": 1, "angle_from_the_leaving_atom": 82}, {"atoms": "Si10–H32", "group": "H", "length_ang": 1.486, "bond_order": 0.92, "charge": -0.14, "angle_from_the_leaving_atom": 118}], "other_changing_bonds": [{"atoms": "F12–H38", "length_ang": 1.426, "bond_order": 0.2}, {"atoms": "F13–H33", "length_ang": 1.18, "bond_order": 0.37}, {"atoms": "O15–H33", "length_ang": 1.168, "bond_order": 0.46}, {"atoms": "O15–H38", "length_ang": 1.036, "bond_order": 0.63}]}, {"point": "intermediate 1", "what": "an adduct", "molecules": "Si₁₀H₁₆F⁻ + HF + NH₄⁺ + 3 H₂O", "free_energy_at_25_C_kJ_per_mol": {"ωB97M-V": 61.4, "PBE0-D3(BJ)": 60.8, "r²SCAN-D4": 60.9, "ωB97M-V in C-PCM": 70.1}, "energy_without_thermal_terms_by_ωB97M-V_kJ_per_mol": 1.7, "centre": "Si10", "centre's_charge": 0.59, "centre's_neighbours": [{"atoms": "Si10–H11", "group": "H, which leaves", "length_ang": 1.491, "bond_order": 0.91, "charge": -0.16}, {"atoms": "Si10–Si4", "group": "SiH(Si)(Si)", "length_ang": 2.354, "bond_order": 0.95, "charge": -0.01, "angle_from_the_leaving_atom": 120}, {"atoms": "Si10–Si8", "group": "SiH(Si)(Si)", "length_ang": 2.494, "bond_order": 0.77, "charge": -0.1, "angle_from_the_leaving_atom": 90}, {"atoms": "Si10–F12", "group": "F", "length_ang": 1.855, "bond_order": 0.3, "charge": -0.67, "hydrogen_bonds_accepted": 1, "angle_from_the_leaving_atom": 88}, {"atoms": "Si10–H32", "group": "H", "length_ang": 1.497, "bond_order": 0.88, "charge": -0.18, "angle_from_the_leaving_atom": 119}]}, {"point": "saddle 2", "what": "Between the two ends of its descents, Si10–H11 breaks and H33 moves from F13 to H11.", "unstable_mode_per_cm": "330i", "that_mode_mostly_changes": ["F13–H33", "H11–H33", "Si10–H11"], "free_energy_at_25_C_kJ_per_mol": {"ωB97M-V": 84.2, "PBE0-D3(BJ)": 85.0, "r²SCAN-D4": 77.3, "ωB97M-V in C-PCM": 90.6}, "energy_without_thermal_terms_by_ωB97M-V_kJ_per_mol": 28.2, "centre": "Si10", "centre's_charge": 0.61, "centre's_neighbours": [{"atoms": "Si10–H11", "group": "H₂, which leaves", "length_ang": 1.875, "bond_order": 0.34, "charge": -0.28}, {"atoms": "Si10–Si4", "group": "SiH(Si)(Si)", "length_ang": 2.346, "bond_order": 0.96, "charge": 0.02, "angle_from_the_leaving_atom": 85}, {"atoms": "Si10–Si8", "group": "SiH(Si)(Si)", "length_ang": 2.346, "bond_order": 0.95, "charge": 0.03, "angle_from_the_leaving_atom": 83}, {"atoms": "Si10–F12", "group": "F", "length_ang": 1.754, "bond_order": 0.42, "charge": -0.63, "hydrogen_bonds_accepted": 1, "angle_from_the_leaving_atom": 178}, {"atoms": "Si10–H32", "group": "H", "length_ang": 1.477, "bond_order": 0.92, "charge": -0.14, "angle_from_the_leaving_atom": 84}], "other_changing_bonds": [{"atoms": "H11–H33", "length_ang": 1.008, "bond_order": 0.41}, {"atoms": "F13–H33", "length_ang": 1.158, "bond_order": 0.39}]}, {"point": "the products' complex", "molecules": "Si₁₀H₁₅F + F⁻ + NH₄⁺ + H₂ + 3 H₂O", "free_energy_at_25_C_kJ_per_mol": {"ωB97M-V": -17.0, "PBE0-D3(BJ)": -7.4, "r²SCAN-D4": -15.5, "ωB97M-V in C-PCM": -5.5}, "energy_without_thermal_terms_by_ωB97M-V_kJ_per_mol": -51.0, "centre": "Si10", "centre's_charge": 0.76, "centre's_neighbours": [{"atoms": "Si10–H11", "group": "H₂, which leaves", "length_ang": 4.771, "bond_order": 0, "charge": 0.01}, {"atoms": "Si10–Si4", "group": "SiH(Si)(Si)", "length_ang": 2.346, "bond_order": 0.97, "charge": -0.01}, {"atoms": "Si10–Si8", "group": "SiH(Si)(Si)", "length_ang": 2.346, "bond_order": 0.97, "charge": -0.0}, {"atoms": "Si10–F12", "group": "F", "length_ang": 1.657, "bond_order": 0.58, "charge": -0.58, "hydrogen_bonds_accepted": 1}, {"atoms": "Si10–H32", "group": "H", "length_ang": 1.486, "bond_order": 0.92, "charge": -0.13}]}], "barrier": {"at_25_C_kJ_per_mol": {"ωB97M-V": 84.2, "PBE0-D3(BJ)": 85.0, "r²SCAN-D4": 77.3, "LC-ωPBE-D3(BJ)": 88.6, "ωB97M-V in C-PCM": 90.6}, "range_over_the_methods_kJ_per_mol": 13.3, "that_range_as_percent_of_ωB97M-V's_barrier": 16, "by_ωB97M-V_it_runs": "from the separate reactants to saddle 2", "its_parts_by_ωB97M-V_kJ_per_mol": {"energy_in_a_vacuum": 63.0, "the_continuum": -34.7, "zero_point_energy": 2.5, "thermal_enthalpy": 1.2, "minus_T_times_entropy": 52.2}, "the_same_rise_by_the_structures'_B3LYP-D4_kJ_per_mol": 104.1}, "rates": [{"celsius": 25, "barrier_by_ωB97M-V_kJ_per_mol": 84.2, "log10_of_the_rate_per_second_with_1_mol_per_L_of_etchant_with_its_parts_together": {"ωB97M-V": -2.0, "PBE0-D3(BJ)": -2.1, "r²SCAN-D4": -0.8, "LC-ωPBE-D3(BJ)": -2.7, "ωB97M-V in C-PCM": -3.1}}, {"celsius": 80, "barrier_by_ωB97M-V_kJ_per_mol": 94.4, "log10_of_the_rate_per_second_with_1_mol_per_L_of_etchant_with_its_parts_together": {"ωB97M-V": -1.1, "PBE0-D3(BJ)": -1.2, "r²SCAN-D4": -0.1, "LC-ωPBE-D3(BJ)": -1.7, "ωB97M-V in C-PCM": -2.0}}], "net_reaction": {"about": "That bond's reaction with the neutral reagent, between separate molecules in the continuum with no explicit water, each at 1 mol/L but for water, which is pure. Against eight measured equilibria, ωB97M-V's net reactions are 28 kJ/mol (109%) too favourable for the four in which HF replaces a borate's OH, and 6 (47%) off on average for the rest. Against the NBS tables (Wagman et al., J. Phys. Chem. Ref. Data 11, Suppl. 2, 1982), ωB97M-V in SMD hydrates a lone HF 14 kJ/mol (43%) too weakly, and a water 4 kJ/mol (16%) too strongly, which by itself makes the side with HF too high.", "smiles": "F + [SiH2]1[SiH]2[SiH2][SiH]3[SiH2][SiH]1[SiH2][SiH]([SiH2]2)[SiH2]3 >> F[SiH]1[SiH]2[SiH2][SiH]3[SiH2][SiH]([SiH2]2)[SiH2][SiH]1[SiH2]3 + [H][H]", "free_energy_at_25_C_kJ_per_mol": {"ωB97M-V": -75.1, "PBE0-D3(BJ)": -65.8, "r²SCAN-D4": -80.7, "CCSD(T)": -71.6, "ωB97M-V in C-PCM": -79.5}, "energy_without_thermal_terms_by_ωB97M-V_kJ_per_mol": -72.4}, "starts_in_the_search": 10462, "series": ["Si–H on cages cut from silicon, in which what changes is the site", "SiH–H on an edge of a ten-atom cage cut from silicon and capped with H, as on a (100) face with each etchant"], "structures_ang": {"the separate cluster": ["Si 2.608 -0.470 -0.555", "Si 1.339 -1.629 1.045", "Si -0.480 -2.666 -0.016", "Si -1.821 -1.046 -1.058", "Si -0.543 0.114 -2.649", "Si 1.279 1.159 -1.601", "Si 0.479 2.664 0.014", "Si -0.793 1.516 1.619", "Si 0.545 -0.113 2.651", "Si -2.605 0.468 0.556", "H 3.126 -1.426 -1.574", "H 3.776 0.179 0.103", "H 2.189 -2.660 1.708", "H -1.287 -3.418 0.986", "H 0.016 -3.638 -1.030", "H -2.979 -1.706 -1.727", "H -0.052 -0.833 -3.688", "H -1.392 1.138 -3.322", "H 2.089 1.896 -2.615", "H -0.364 3.701 -0.643", "H 1.624 3.352 0.674", "H -1.299 2.478 2.642", "H -0.253 -0.840 3.678", "H 1.694 0.539 3.339", "H -3.433 -0.253 1.562", "H -3.466 1.494 -0.097"], "the reactants' complex": ["Si -0.464 -4.527 -1.052", "Si -1.161 -4.341 1.183", "Si 0.585 -3.438 2.466", "Si 1.163 -1.319 1.636", "Si 1.860 -1.542 -0.594", "Si 0.104 -2.408 -1.890", "Si -1.791 -1.029 -1.767", "Si -2.461 -0.797 0.470", "Si -3.023 -2.917 1.307", "Si -0.712 0.088 1.760", "H -0.357 1.453 1.288", "F 1.716 5.209 0.439", "F -0.554 5.099 0.778", "N 2.460 2.592 0.393", "O 1.910 4.747 -2.282", "O 0.734 2.205 -1.775", "O -1.611 3.256 -0.898", "H -1.559 -5.117 -1.872", "H 0.712 -5.438 -1.136", "H -1.524 -5.690 1.709", "H 1.770 -4.340 2.414", "H 0.160 -3.324 3.889", "H 2.273 -0.744 2.452", "H 2.311 -0.230 -1.129", "H 3.016 -2.480 -0.656", "H 0.542 -2.535 -3.311", "H -2.897 -1.644 -2.554", "H -1.498 0.304 -2.361", "H -3.648 0.105 0.548", "H -4.149 -3.488 0.517", "H -3.472 -2.799 2.723", "H -1.154 0.197 3.178", "H 1.530 3.845 -2.273", "H 2.257 2.080 1.257", "H 2.266 3.613 0.527", "H 1.845 2.255 -0.383", "H 0.510 5.161 0.628", "H -1.279 3.920 -0.251", "H 3.444 2.452 0.143", "H 1.870 5.015 -1.340", "H -0.172 2.490 -1.487", "H 0.611 1.408 -2.311", "H -2.165 2.653 -0.380"], "saddle 1": ["Si 0.016 -0.150 -4.175", "Si -1.140 -0.710 -2.211", "Si -0.267 -2.689 -1.305", "Si 2.008 -2.384 -0.806", "Si 3.098 -1.976 -2.842", "Si 2.308 0.051 -3.713", "Si 2.632 1.688 -2.066", "Si 1.465 1.203 -0.083", "Si -0.807 0.989 -0.631", "Si 2.246 -0.752 0.962", "H 3.708 -0.884 1.189", "F 2.403 0.490 2.729", "F -0.726 2.952 3.088", "N -3.893 0.252 2.208", "O 0.166 0.864 3.687", "O -1.466 -1.147 2.802", "O -3.144 2.934 2.060", "H -0.198 -1.201 -5.211", "H -0.511 1.130 -4.727", "H -2.598 -0.848 -2.508", "H -0.524 -3.827 -2.235", "H -1.018 -2.982 -0.046", "H 2.498 -3.719 -0.326", "H 4.572 -1.865 -2.638", "H 2.882 -3.070 -3.833", "H 3.038 0.434 -4.958", "H 2.174 3.014 -2.574", "H 4.091 1.813 -1.782", "H 1.591 2.410 0.784", "H -1.586 0.670 0.593", "H -1.322 2.287 -1.155", "H 1.340 -1.488 1.881", "H -0.277 1.897 3.369", "H -4.601 0.120 2.938", "H -4.275 -0.068 1.312", "H -3.042 -0.305 2.437", "H -3.635 1.272 2.137", "H 1.109 0.718 3.283", "H -0.415 0.133 3.354", "H -1.081 -1.562 2.011", "H -1.534 -1.865 3.452", "H -3.064 3.206 1.133", "H -2.219 2.966 2.419"], "intermediate 1": ["Si 0.865 -3.852 -1.887", "Si 2.050 -2.154 -0.784", "Si 1.057 -0.094 -1.299", "Si -1.189 -0.003 -0.613", "Si -2.321 -1.788 -1.643", "Si -1.361 -3.868 -1.144", "Si -1.412 -4.107 1.187", "Si -0.388 -2.219 2.140", "Si 1.869 -2.459 1.534", "Si -1.461 -0.005 1.725", "H -2.724 -0.518 2.330", "F -2.263 1.665 1.637", "F 2.268 3.968 -1.294", "N -0.407 3.830 -2.093", "O -1.179 3.829 0.621", "O 1.514 3.876 0.955", "O 2.149 1.613 2.287", "H 0.913 -3.641 -3.363", "H 1.501 -5.173 -1.613", "H 3.471 -2.158 -1.244", "H 1.111 0.141 -2.772", "H 1.834 1.005 -0.661", "H -1.753 1.231 -1.242", "H -2.312 -1.568 -3.119", "H -3.752 -1.788 -1.218", "H -2.114 -4.952 -1.844", "H -2.844 -4.208 1.602", "H -0.778 -5.406 1.565", "H -0.402 -2.499 3.620", "H 2.465 -3.779 1.902", "H 2.719 -1.422 2.193", "H -0.433 0.613 2.621", "H 1.963 3.908 -0.275", "H -0.681 2.977 -2.592", "H -0.825 3.827 -1.133", "H -0.733 4.649 -2.618", "H 0.627 3.865 -1.993", "H -1.609 3.023 1.011", "H -1.660 4.590 0.978", "H 1.775 3.034 1.417", "H 0.522 3.863 0.905", "H 2.630 0.972 1.739", "H 1.297 1.181 2.471"], "saddle 2": ["Si 2.409 -3.797 -1.633", "Si 2.645 -2.883 0.518", "Si 0.513 -2.785 1.495", "Si -0.868 -1.388 0.220", "Si -1.090 -2.305 -1.930", "Si 1.025 -2.428 -2.948", "Si 2.030 -0.311 -3.128", "Si 2.269 0.619 -0.986", "Si 3.648 -0.771 0.299", "Si 0.130 0.720 -0.029", "H 1.061 0.285 1.539", "F -0.740 1.190 -1.478", "F 0.218 0.885 3.442", "N -1.777 4.294 1.255", "O -3.840 1.227 1.422", "O -2.921 2.662 -0.785", "O -2.052 2.346 3.225", "H 1.824 -5.164 -1.540", "H 3.747 -3.924 -2.278", "H 3.527 -3.771 1.331", "H 0.598 -2.310 2.903", "H -0.041 -4.170 1.526", "H -2.217 -1.288 0.854", "H -2.008 -1.478 -2.762", "H -1.663 -3.680 -1.867", "H 0.891 -3.033 -4.307", "H 1.203 0.574 -3.995", "H 3.356 -0.473 -3.792", "H 2.871 1.982 -1.094", "H 3.910 -0.168 1.634", "H 4.967 -0.958 -0.372", "H -0.311 1.904 0.736", "H 0.656 0.574 2.417", "H -2.296 5.149 1.484", "H -3.502 2.936 -1.510", "H -0.803 4.539 1.046", "H -2.205 3.828 0.426", "H -2.674 1.834 2.655", "H -3.686 0.285 1.251", "H -2.189 2.154 -1.198", "H -3.567 1.682 0.593", "H -1.810 3.620 2.065", "H -1.238 1.796 3.294"], "the products' complex": ["Si -1.221 0.214 -3.939", "Si -0.639 -2.057 -3.807", "Si -1.597 -3.002 -1.884", "Si -0.850 -1.859 0.027", "Si -1.399 0.419 -0.112", "Si -0.440 1.353 -2.040", "Si 1.897 1.156 -1.928", "Si 2.498 -1.110 -1.793", "Si 1.695 -2.260 -3.678", "Si 1.489 -2.021 0.118", "H 3.266 1.711 2.499", "F 2.008 -1.148 1.426", "F -0.147 2.770 3.371", "N 0.502 0.245 3.617", "O -2.657 2.114 3.370", "O -2.233 -0.571 3.737", "O 0.624 3.848 1.126", "H -0.626 0.811 -5.166", "H -2.701 0.346 -4.033", "H -1.133 -2.780 -5.014", "H -1.232 -4.442 -1.785", "H -3.081 -2.903 -1.952", "H -1.437 -2.463 1.258", "H -2.879 0.576 -0.147", "H -0.882 1.115 1.091", "H -0.811 2.795 -2.132", "H 2.516 1.761 -3.139", "H 2.413 1.882 -0.734", "H 3.978 -1.257 -1.687", "H 2.327 -1.683 -4.896", "H 2.080 -3.696 -3.591", "H 1.947 -3.409 0.385", "H 2.890 1.824 1.848", "H 0.327 1.290 3.504", "H -0.428 -0.225 3.662", "H 1.022 0.064 4.480", "H 1.037 -0.126 2.822", "H -3.023 2.338 2.502", "H -1.704 2.418 3.340", "H -2.493 0.367 3.549", "H -2.549 -1.084 2.979", "H 0.341 3.420 1.980", "H 1.302 3.257 0.768"]}, "run_times": ["search by a learned potential (OrbMol-v2) plus a model of solvation (43 atoms): 1,079 s on 32 vCPUs (AMD EPYC).", "convergence of saddles, with the descents to their ends, by B3LYP-D4 in C-PCM water, in PySCF, 2 runs (43 atoms): 2,851 to 2,875 s each on 32 vCPUs (AMD EPYC, Intel Xeon).", "relaxation of the lowest candidates by B3LYP-D4 in C-PCM water, in PySCF, 3 runs (43 atoms): 1,228 to 2,244 s each on 32 vCPUs (AMD EPYC).", "vibrations by B3LYP-D4 in C-PCM water, in PySCF, 17 runs (26 to 43 atoms): 543 to 2,315 s each on 32 vCPUs (AMD EPYC, Intel Xeon).", "search by a learned potential (OrbMol-v2) plus a model of solvation, 3 runs (17 to 26 atoms): 37 to 483 s each on 16 vCPUs (AMD EPYC).", "relaxation of the lowest candidates by B3LYP-D4 in C-PCM water, in PySCF, 2 runs (26 atoms): 52 to 101 s each on 16 vCPUs (AMD EPYC, Intel Xeon).", "relaxation of the lowest candidates by B3LYP-D4 in C-PCM water, in PySCF, 3 runs (2 to 17 atoms): 12 to 150 s each on 4 vCPUs (AMD EPYC).", "vibrations by B3LYP-D4 in C-PCM water, in PySCF (17 atoms): 161 s on 16 vCPUs (AMD EPYC).", "search by a learned potential (OrbMol-v2) plus a model of solvation, 2 runs (2 atoms): 11 to 13 s each on 4 vCPUs (AMD EPYC).", "vibrations by B3LYP-D4 in C-PCM water, in PySCF, 2 runs (2 atoms): 4 to 7 s each on 4 vCPUs (AMD EPYC).", "def2-TZVPD single points in PySCF, in four functionals in SMD water, and in ωB97M-V also in C-PCM and a vacuum, 5 runs (43 atoms): 796 to 1,424 s each on 16 vCPUs (AMD EPYC, Intel Xeon).", "def2-TZVPD single points in PySCF, in four functionals in SMD water, and in ωB97M-V also in C-PCM and a vacuum, 4 runs (2 to 26 atoms): 5 to 874 s each on 4 vCPUs (AMD EPYC).", "def2-TZVPD single points in PySCF, in four functionals in SMD water, and in ωB97M-V also in C-PCM and a vacuum (26 atoms): 558 s on 8 vCPUs (AMD EPYC)."]}